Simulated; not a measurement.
{"formula": "CaCN2", "space_group": "R-3m", "property": "infrared spectrum", "method": {"name": "r²SCAN, from the harmonic vibrations at Γ and the Born charges", "program": "dft", "known_error": "In our tests of r²SCAN on 200 measured infrared and Raman lines of 41 crystals, half of the frequencies were within 1.6% and nine in ten within 7%, soft ones worst, but no intensity was compared with a measurement."}, "notes": ["By symmetry, the optical modes are A1g + Eg, seen in Raman spectra alone; and 2A2u + 2Eu, seen in infrared spectra alone.", "The lines are at their harmonic, transverse frequencies. Stability away from Γ wasn't calculated. Intensities are areas, averaged over directions and for a mole of the formula as it's written. A relative one has the largest as 100, and is null where symmetry forbids the line. Brackets give the direction of the field that is absorbed. Only the main shares of the kinetic energy are given. A line with no motion named may still stretch bonds.", "The remaining notes are on the crystal's structure and ground state.", "The gap in r²SCAN is typically 20 to 30% too narrow, by our tests."], "values": {"infrared_active_lines": 4, "strongest_line_cm-1": 2070, "its_intensity_km_per_mol": 3175, "total_intensity_km_per_mol": 4283, "highest_polar_longitudinal_frequency_cm-1": 2221, "lines": [{"frequency_cm-1": 249, "symmetry": "Eg", "relative_intensity": null, "raman_active": true, "kinetic_energy": "N 100%", "motion": "turns CN₂ groups"}, {"frequency_cm-1": 257, "symmetry": "Eu (⊥ c)", "relative_intensity": 16, "raman_active": false, "kinetic_energy": "Ca 50%, N 32%, C 19%"}, {"frequency_cm-1": 281, "symmetry": "A2u (∥ c)", "relative_intensity": 15, "raman_active": false, "kinetic_energy": "Ca 50%, N 37%"}, {"frequency_cm-1": 665, "symmetry": "Eu (⊥ c)", "relative_intensity": 4, "raman_active": false, "kinetic_energy": "C 66%, N 33%", "motion": "bends CN₂ groups"}, {"frequency_cm-1": 1322, "symmetry": "A1g", "relative_intensity": null, "raman_active": true, "kinetic_energy": "N 100%", "motion": "stretches C–N symmetrically"}, {"frequency_cm-1": 2070, "symmetry": "A2u (∥ c)", "relative_intensity": 100, "raman_active": false, "kinetic_energy": "C 72%, N 28%", "motion": "stretches C–N antisymmetrically"}]}, "structure": {"cell": {"a": 3.683, "c": 14.795}, "sites": [["Ca", "3a", 0, 0, 0], ["C", "3b", 0, 0, 0.5], ["N", "6c", 0, 0, 0.417]], "relaxed_in": "r²SCAN", "starting_structure": "a measured one from the Crystallography Open Database"}, "measured": ["The measured highest infrared-active phonon that isn't an LO mode is 2031 cm⁻¹, by infrared spectroscopy, on a powder in a KBr pellet (Reckeweg and DiSalvo, Zeitschrift für Naturforschung B, 2008).", "A measured frequency includes anharmonicity, which a harmonic one leaves out, and a mode that the measurement doesn't see can lie higher."], "ground_state": {"method": "r²SCAN", "program": "dft", "energy_above_hull_meV_per_atom": 0, "magnetic_order": "none"}, "notes_on_the_results": {"notes": ["The Born charges, as means over directions and each element's atoms, are 2.51 for Ca, 1.43 for C and −1.97 for N."]}, "run_times": {"this_property": ["r²SCAN DFPT Γ-point phonons, permittivity and Born charges with their ground state (4 atoms, 196 k-points, 256-point k-mesh for the field's response in a reduced basis): 70 s on 4 vCPUs (AMD EPYC)."]}}